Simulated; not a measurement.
{"formula": "Rb2CuCoF6", "space_group": "Cmmm", "property": "refractive index and optical absorption", "method": {"name": "r²SCAN+U by independent particles, moved to HSE06's gap, without excitons, local fields, phonons or spin–orbit coupling", "program": "dft", "known_error": "We have no test on magnets, and in our tests on 54 other crystals with direct gaps over 1.2 eV, it missed the refractive index measured below the gap by 3% on average."}, "notes": ["The onsets share the error of HSE06's gap. In our tests on 44 magnetic insulators of 3d metals, HSE06 missed the measured gap, mostly an edge of absorption, by 0.7 eV on average, and was usually too wide.", "The remaining notes are on the crystal's structure and ground state.", "r²SCAN+U can choose the wrong magnetic order, or give one to a crystal that really has none.", "With a U, an order of the d orbitals can distort a crystal far more than it really does."], "caution": "Some of these results are doubtful; see the notes after them.", "values": {"refractive_index_at_long_wavelengths": 1.59, "electronic_permittivity": 2.52, "refractive_index_at_589_nm": 1.62, "refractive_index_at_589_nm_by_polarisation": {"along a": 1.66, "along b": 1.54, "along c": 1.65}, "birefringence_at_long_wavelengths": 0.087, "birefringence_at_589_nm": 0.114, "abbe_number": 20, "onset_of_direct_absorption_at_1_per_μm_eV": 3.15, "onset_above_band_gap_eV": 0.01, "onset_of_direct_absorption_at_10_per_μm_eV": 4.4, "direct_absorption_at_589_nm_per_μm": 0, "efficiency_of_an_ideal_solar_cell_0.5_μm_thick_by_direct_absorption_percent": 2.9}, "structure": {"cell": {"a": 8.054, "b": 8.593, "c": 4.048}, "sites": [["Rb", "4e", 0.25, 0.25, 0], ["Cu", "2c", 0.5, 0, 0.5], ["Co", "2d", 0, 0, 0.5], ["F", "2a", 0, 0, 0], ["F", "2b", 0.5, 0, 0], ["F", "4h", 0.2647, 0, 0.5], ["F", "4j", 0, 0.2332, 0.5]], "relaxed_in": "r²SCAN+U (U = 2.3 eV on Co)", "starting_structure": "a calculated one, made by putting other elements into a structure from the Materials Project or the Crystallography Open Database and relaxing it with the learned potential PET-OMat"}, "ground_state": {"method": "r²SCAN+U", "program": "dft", "energy_above_hull_meV_per_atom": 15, "magnetic_order": "antiferromagnetic", "kind_of_order_is_decided_in_this_method": false}, "notes_on_the_results": {"notes": ["Every transition is moved up by 1.85 eV, which makes the least direct gap 3.15 eV, as in HSE06. That is also its band gap, to within 0.02 eV.", "The transition across r²SCAN+U's least direct gap is weak: its Kane energy 2|p|²/m is 0.01 eV, as a mean over polarisations (0.03 along a, 0.00 along b and 0.01 along c). No transition at that point up to 3.0 eV higher has a mean Kane energy of 1 eV.", "Some polarisation reaches 1 per μm at 3.15 eV, and at 3.27 eV all of them do, a spread of 0.13 eV. By axis, it is first reached at 3.15 eV along a, 3.27 eV along b and 3.15 eV along c.", "Up to 10 eV, the mean ε₂, smoothed by 0.1 eV, has peaks of 0.54 at 3.7 eV, 1.7 at 4.6 eV, 0.42 at 6.9 eV and 0.93 at 8.4 eV.", "Sunlight (AM1.5G) offers 1.2 mA/cm² above the band gap of 3.14 eV, of which a film 500 nm thick on a mirror, with no reflection at its front, absorbs 1.1. With only the radiative loss of a perfect absorber with that gap, a film's efficiency would be 2.9%. That is as uncertain as the absorption near the edge.", "The shift exceeds the gap that it corrects, so the strength of the absorption near the edge is uncertain. Where that absorption is strong, the index is uncertain too, even at long wavelengths. In a magnet one shift for all transitions is crude, and those within an ion's own shell, which colour many such crystals, are missing.", "The order of its spins splits polarisations that the given structure makes alike, so the spread of the onsets is unsure, and the birefringence may owe something to that order.", "The remaining notes are on the crystal's structure and ground state.", "The crystal's relaxation began in space group P4/mmm with 10 atoms in the primitive cell, and didn't keep that symmetry.", "The magnetic order is undecided, since the order that was lowest in rougher runs has no final run on this structure.", "The pattern of the opposed spins is in doubt, since the order that was lowest in rougher runs seems to lack a change of structure by which the ground state gained.", "The crystal has moments on Cu, which has no U, and in our tests on such compounds the gap in r²SCAN+U was typically a third of HSE06's."]}, "run_times": {"this_property": ["HSE06 single point with band energies (20 atoms, 3×3×3 k-mesh, bands at 9 k-points, spin-polarised): 1.9 min on 16 vCPUs (Intel Xeon).", "r²SCAN+U single point with independent-particle optics (20 atoms, 180 k-points, 167 bands, k·p interpolation between the k-points, spin-polarised): 2.1 min on 16 vCPUs (Intel Xeon).", "r²SCAN+U single point with independent-particle optics (20 atoms, 180 k-points, 1 k-point for the optics, 36 empty bands, spin-polarised): 96 s on 16 vCPUs (Intel Xeon).", "Together these used 89 vCPU-minutes."]}}